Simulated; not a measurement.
{"formula": "YUSi2O8", "space_group": "I-4m2", "property": "magnetic ordering temperature, exchange couplings and magnons", "method": {"name": "r²SCAN+U (U = 1 eV on uranium) fit to collinear orders' energies, with a classical Monte Carlo", "program": "The DFT code and UppASD 6.0.2", "known_error": "Our tests had too few crystals with such spins to give its error."}, "notes": ["These values belong to the calculated collinear order, which may well not be the real one, and another order would have others.", "The couplings are from the energies of collinear orders, with the relaxed crystal held. 6 runs were made, in cells of up to 24 atoms. The k-meshes have 32 to 36 points.", "The Curie–Weiss temperature is much rougher than an ordering temperature, and can have the wrong sign where couplings compete.", "With the same couplings, quantum spins S would have mean-field and Curie–Weiss temperatures (S + 1)/S times as large as these classical ones.", "With a U the couplings and magnons may still be too strong. Classical spins order too low, which can hide that in the temperature.", "The remaining notes are on the crystal's structure and ground state.", "The ground state's moments on uranium are the spins alone, without the orbital moments that spin–orbit coupling brings. The real moments on uranium, and their order, may be quite different, or they may vanish.", "In our tests on UO₂, CeO₂ and CeF₃, the gap in r²SCAN+U was about 1 to 3 eV too narrow (against the measured gaps in Chen and Kaltsoyannis, J. Phys. Chem. C 126, 11426, 2022; Lukens et al., Chemical Science, 2023; and Itoh et al., Journal of Luminescence, 2009).", "With spin–orbit coupling a gap in r²SCAN+U is usually too narrow, so it needn't be nearer the real one than the gap without.", "r²SCAN+U can choose the wrong magnetic order, or give one to a crystal that really has none."], "caution": "Some of these results are doubtful; see the notes after them.", "values": {"neel_temperature_K": null}, "structure": {"cell": {"a": 6.882, "c": 6.164}, "sites": [["Y", "2a", 0, 0, 0], ["U", "2c", 0, 0.5, 0.25], ["Si", "2b", 0, 0, 0.5], ["Si", "2d", 0, 0.5, 0.75], ["O", "8i", 0.1839, 0, 0.668], ["O", "8i", 0.3224, 0, 0.0759]], "relaxed_in": "r²SCAN+U (U = 1 eV on uranium)", "starting_structure": "a calculated one from the Alexandria database"}, "ground_state": {"method": "r²SCAN+U", "program": "dft", "energy_above_hull_meV_per_atom": 10, "magnetic_order": "antiferromagnetic", "kind_of_order_is_decided_in_this_method": false}, "notes_on_the_results": {"notes": ["Because of the f moments of U, none of the figures below is given as a value.", "They are fitted to E = −Σ J e·e over pairs of unit vectors, so a positive J favours parallel spins. There are 3 couplings, out to 6.9 Å, which take in those of longer bonds. They have as many terms as there are energies, so nothing tests the fit. The spins are U 1.0 μB, by the orders' net moments. Spin–orbit coupling is left out, and the functional describes the f moments of U badly, so what follows may be far from the truth.", "The chief couplings in meV, each with the first atom's number of such neighbours and how their spins lie: U–U 0.00 (8 at 5.76 Å, half opposed), −0.10 (2 at 6.16 Å, opposed), −0.07 (4 at 6.88 Å, half opposed).", "All of one atom's couplings add up to: U +0.20 meV. In such a sum each counts as positive where it favours this order. In the model, parallel spins lie 0.34 meV per spin above this order, with the structure held.", "Cooled in UppASD, the model ends in a spiral or canted state, 0.13 meV per spin below this order. That gain is 56.4% of the cooled state's energy. In that state the U–U pairs at 5.76 Å that are opposed in this order have a mean cosine of 0.00, and the U–U pairs at 6.88 Å that are parallel in this order have a mean cosine of −1.00.", "In a classical Monte Carlo (UppASD) the cooled state orders at 1.3 K, against 1.8 K in mean field. That state isn't the collinear order that was calculated. The Curie–Weiss temperature is −1.9 K for these classical spins.", "The remaining notes are on the crystal's structure and ground state.", "The magnetic order is undecided, since the lowest states are too close to rank with confidence.", "The gap depends on the order: in r²SCAN+U and on the same k-points, another state, with a net moment of 1.0 μB per formula unit, has a gap that is 0.15 eV narrower."]}, "run_times": {"this_property": ["r²SCAN+U single point, 6 runs (24 atoms, spin-polarised): from 57 s (36 k-points) to 80 s (32 k-points) on 4 vCPUs (Intel Xeon), summing to 6.5 min.", "UppASD, classical Heisenberg Monte Carlo temperature scan with the model's ground state (2 spins and 14 couplings per cell, supercells of some thousands of spins): 30 s on 16 vCPUs (Intel Xeon).", "Together these used 34 vCPU-minutes."]}}